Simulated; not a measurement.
{"formula": "NaBa2CeS4", "space_group": "P2/m", "property": "band gap", "method": {"name": "HSE06, without phonons or spin–orbit coupling", "program": "dft", "known_error": "We have no test on such magnets, and in our tests on 44 magnetic insulators of 3d metals HSE06 missed the measured gap by 0.7 eV on average."}, "notes": ["The remaining notes are on the crystal's structure and ground state.", "r²SCAN leaves the 4f electron of trivalent Ce at the Fermi level, which can make an insulator a metal. A partly filled 4f shell has several states in r²SCAN, and a calculation can end in one that is up to 0.1 eV per atom above the lowest.", "r²SCAN+rVV10 can choose the wrong magnetic order, or give one to a crystal that really has none."], "caution": "The crystal's structure or ground state is in some doubt; see the notes after the results.", "structure": {"cell": {"a": 7.404, "b": 4.341, "c": 7.46, "beta": 108.84}, "sites": [["Na", "1a", 0, 0, 0], ["Ba", "1f", 0, 0.5, 0.5], ["Ba", "1g", 0.5, 0, 0.5], ["Ce", "1e", 0.5, 0.5, 0], ["S", "2m", 0.2647, 0, 0.7763], ["S", "2n", 0.2575, 0.5, 0.2302]], "relaxed_in": "r²SCAN+rVV10", "starting_structure": "a calculated one from the Alexandria database"}, "values": {"band_gap_eV": 2.42, "gap_type": "direct", "valence_top_at": "Γ", "conduction_bottom_at": "Γ", "least_direct_gap_eV": 2.42}, "ground_state": {"method": "r²SCAN+rVV10", "program": "dft", "energy_above_hull_meV_per_atom": 59, "band_gap_eV": 0.37, "magnetic_order": "ferromagnetic", "kind_of_order_is_decided_in_this_method": false}, "notes_on_the_results": {"notes": ["Both edges belong to the majority spin.", "The remaining notes are on the crystal's structure and ground state.", "The magnetic order is undecided, since the lowest states are too close to rank with confidence."]}, "run_times": {"this_property": ["HSE06 single point with band energies (8 atoms, 45 k-points, bands at 9 k-points, spin-polarised): 1.9 min on 16 vCPUs (AMD EPYC)."]}}